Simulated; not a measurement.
{"formula": "C7H7Ag2BrO8S", "space_group": "P-1", "property": "refractive index and optical absorption", "method": {"name": "r²SCAN+rVV10 by independent particles, moved to HSE06's gap, without excitons, local fields, phonons or spin–orbit coupling", "program": "dft", "known_error": "In our tests on 54 crystals with direct gaps over 1.2 eV, it missed the refractive index measured below the gap by 3% on average, while Abbe numbers were about a quarter too high, and absorption near the edge was often only half the measured."}, "notes": ["Local fields would lower the index and the absorption most for light polarised perpendicular to its layers. In our tests on four layered semiconductors, that index less the one within the layers was 0.2 to 0.6 too high, so a large birefringence may be half the real one, and a small one many times too small or of the wrong sign.", "The onsets share the error of HSE06's gap. In our tests on 80 compounds of Cu or Ag, HSE06 missed the measured gap by 0.35 eV on average, and was usually too narrow.", "Coordinates of k are in the reciprocal axes of the conventional cell.", "The remaining notes are on the crystal's structure and ground state.", "r²SCAN+rVV10 puts Cu's and Ag's filled d levels too high, so such a compound's gap is typically 0.8 to 1.5 eV too narrow, and can close."], "values": {"refractive_index_at_long_wavelengths": 1.82, "electronic_permittivity": 3.3, "refractive_index_at_589_nm": 1.86, "refractive_index_at_589_nm_by_polarisation": {"at 47° from c": 1.64, "at 42° from a": 1.94, "at 37° from b": 1.99}, "birefringence_at_long_wavelengths": 0.311, "birefringence_at_589_nm": 0.35, "abbe_number": 22, "onset_of_direct_absorption_at_1_per_μm_eV": 3.71, "onset_above_band_gap_eV": 0.17, "onset_of_direct_absorption_at_10_per_μm_eV": 3.96, "direct_absorption_at_589_nm_per_μm": 0, "efficiency_of_an_ideal_solar_cell_0.5_μm_thick_by_direct_absorption_percent": 0.6}, "structure": {"cell": {"a": 6.47, "b": 9.288, "c": 10.101, "alpha": 82.81, "beta": 74.65, "gamma": 87.8}, "sites": [["Ag", "2i", 0.0335, 0.356, 0.4677], ["Ag", "2i", 0.347, -0.0248, 0.8579], ["H", "2i", 0.0599, 0.5998, 0.0991], ["H", "2i", 0.1849, 0.0574, 0.3782], ["H", "2i", 0.1871, 0.0775, 0.5268], ["H", "2i", 0.2807, 0.8034, 0.6563], ["H", "2i", 0.399, 0.2468, 0.6383], ["H", "2i", 0.4949, 0.8893, 0.611], ["H", "2i", 0.4705, 0.6775, 0.7665], ["C", "2i", 0.1883, 0.5825, 0.1499], ["C", "2i", 0.2536, 0.6962, 0.2054], ["C", "2i", 0.2887, 0.4483, 0.1608], ["C", "2i", 0.3104, 0.4839, 0.6437], ["C", "2i", 0.4207, 0.6789, 0.2711], ["C", "2i", 0.4519, 0.4273, 0.2262], ["C", "2i", 0.4812, 0.459, 0.7172], ["O", "2i", 0.0416, 0.1507, 0.8768], ["O", "2i", 0.0661, 0.9188, 0.3208], ["O", "2i", 0.2294, 0.6088, 0.6312], ["O", "2i", 0.2572, 0.3744, 0.5956], ["O", "2i", 0.235, 0.1235, 0.4317], ["O", "2i", 0.3073, 0.9601, 0.091], ["O", "2i", 0.3395, 0.8988, 0.6542], ["O", "2i", 0.5175, 0.2074, 0.6803], ["S", "2i", 0.134, 0.8689, 0.1841], ["Br", "2i", 0.2013, 0.2926, 0.0845]], "relaxed_in": "r²SCAN+rVV10", "starting_structure": "a measured one from the Crystallography Open Database"}, "ground_state": {"method": "r²SCAN+rVV10", "program": "dft", "energy_above_hull_meV_per_atom": 210, "magnetic_order": "none"}, "notes_on_the_results": {"notes": ["Every transition is moved up by 0.87 eV, which makes the least direct gap 3.57 eV, as in HSE06. The band gap in HSE06 is 3.54 eV, and without phonons nothing is absorbed between the two.", "The transition across r²SCAN+rVV10's least direct gap, at the zone-boundary point k = (0.5, 0, 0.5), is forbidden or nearly so: its Kane energy 2|p|²/m is under 0.01 eV. The first transition at that point whose mean Kane energy is 1 eV or more lies 1.27 eV higher.", "Some polarisation reaches 1 per μm at 3.65 eV, and at 4.60 eV all of them do, a spread of 0.95 eV. The first polarisation lies at 48° from b and the last at 37° from c, 44° apart.", "Up to 11 eV, the mean ε₂, smoothed by 0.1 eV, has 5 peaks, of which the lowest in energy and the most prominent are 1.5 at 4.1 eV, 2.8 at 5.2 eV, 2.9 at 6.3 eV and 2.3 at 8.1 eV.", "The remaining notes are on the crystal's structure and ground state.", "Its volume ends 5% smaller than in the measured structure from which it began. The calculation leaves out thermal and zero-point expansion."]}, "run_times": {"this_property": ["HSE06 single point with band energies (52 atoms, 16 k-points, bands at 5 k-points): 47 s on 32 vCPUs (AMD EPYC).", "r²SCAN+rVV10 single point with independent-particle optics (52 atoms, 40 k-points, 269 bands, k·p interpolation between the k-points): 72 s on 16 vCPUs (AMD EPYC).", "r²SCAN+rVV10 single point with independent-particle optics (52 atoms, 40 k-points, 1 k-point for the optics, 76 empty bands): 42 s on 16 vCPUs (AMD EPYC).", "Together these used 55 vCPU-minutes."]}}